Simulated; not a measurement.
{"formula": "Y3RhPt2AlSn2", "space_group": "Amm2", "property": "optical response and colour of a metal", "method": {"name": "r²SCAN", "program": "dft", "known_error": "In our tests on 21 metals, its reflectance near 633 nm missed the measured one by 4 percentage points in the median, but by 19 to 28 in copper, TiN and AuAl₂, and in an earlier test by 38 in VN."}, "notes": ["The spectrum is that of independent particles, without local fields or spin–orbit coupling. The free electrons' damping isn't calculated, but taken as 0.1 eV. The transitions between bands are smeared by 0.1 eV, and their lifetimes, which would smooth peaks and dips, are left out.", "A reflectance is a flat surface's at normal incidence, and the colour is that of its mirror reflection in daylight. They and ε are means over polarisations. The film is free-standing and has that mean ε, and the sunlight is AM1.5G. The sphere is far smaller than the wavelength, and a value for a range is a mean over photon energy. The dip is the lowest clear local minimum from 390 to 750 nm, and its place is only rough.", "The lowest plasmon is taken as the first energy at which ε₁ rises through zero with an ε₂ under 2, or under 5 if that zero is sharp. The strongest peak of energy loss can lie far higher. Over 8 eV ε₁ often grazes zero, so the plasmon can be many eV wide, and another zero could have counted. Its energy hasn't been tested against measurement."], "structure": {"cell": {"a": 3.831, "b": 13.119, "c": 7.442}, "sites": [["Y", "2a", 0, 0, 0], ["Y", "4d", 0, 0.2011, 0.3769], ["Rh", "2a", 0, 0, 0.5691], ["Pt", "4e", 0.5, 0.1616, 0.0913], ["Al", "2b", 0.5, 0, 0.3318], ["Sn", "4e", 0.5, 0.1271, 0.7076]], "relaxed_in": "r²SCAN", "starting_structure": "a calculated one from the Open Quantum Materials Database"}, "values": {"unscreened_plasma_energy_of_free_electrons_eV": 3.79, "least_unscreened_plasma_energy_over_polarisations_eV": 2.82, "polarisation_of_plasmon_and_onset": "along a", "lowest_plasmon_eV": 14.94, "interband_onset_eV": null, "reflectance_percent": {"450 nm": 49, "550 nm": 49, "633 nm": 47, "650 nm": 46}, "permittivity_at_633_nm": {"ε1": 9.7, "ε2": 18}, "dip_in_reflectance": {"wavelength_nm": 740, "reflectance_percent": 45}, "interband_ε2": {"0.5 eV": 23, "0.75 eV": 12, "1 eV": 15, "1.25 eV": 18, "1.5 eV": 18, "2 eV": 18, "3 eV": 17, "5 eV": 8.6}, "colour_CIELAB": {"L*": 75, "a*": 0, "b*": 0, "C*": 0}, "sunlight_absorbed_by_an_opaque_piece_percent": 50, "daylight_through_a_10_nm_film_percent": 23, "width_of_hyperbolic_range_eV": 0.0, "absorption_of_a_small_sphere_in_water_um2_per_um3": {"400 to 700 nm": 12, "700 to 1350 nm": 6.0}, "mean_interband_ε2_from_800_to_2500_nm": 16}, "ground_state": {"method": "r²SCAN", "program": "dft", "energy_above_hull_meV_per_atom": 25, "magnetic_order": "none"}, "notes_on_the_results": {"notes": ["The free electrons' plasma energy is 3.79 eV (5.2 along a, 2.9 along b and 2.8 along c). The plasmon is given for light polarised along a, where the crystal conducts best. That polarisation's ε₁ first rises through zero at 1.25 eV, but with an ε₂ of 14 that is too damped to count as a plasmon. The lowest zero that is sharp, or has little loss, is the plasmon at 14.94 eV.", "Up to 8 eV, the mean ε₂ of the transitions between bands has a local peak of 20 at 2.2 eV. For light polarised along a, the ε₂ of the transitions between bands is already over 1 at 0.3 eV, the lowest energy that is looked at, so no onset is given. A clear window, in which it stays under 1 just above the plasmon, is looked for only where the plasmon lies under 5 eV.", "At 633 nm, depending on the polarisation, it reflects 42% along a, 49% along b and 49% along c, a contrast of 7 points.", "The absorption of a small sphere of it in water has no strong, clear peak between 0.5 and 5 eV, but rises to 60 μm² per μm³ by 5 eV. The sphere's plasmon needs ε₁ near −3.5 and a small ε₂.", "From 3.41 eV to 4.02 eV, ε₁ is negative for one polarisation and positive for another, and that is the widest of several such stretches. But to count as hyperbolic it has to be larger in size than ε₂ in both, and no such range is 0.05 eV wide. Within that stretch it comes nearest at 3.64 eV, where ε is −0.42 + 14i along a, −1.7 + 13i along b and 0.78 + 14i along c."]}, "run_times": {"this_property": ["r²SCAN single point with independent-particle optics (9 atoms, 360 k-points, 180-point k-mesh for the optics, 145 bands, k·p interpolation between the k-points): 2.2 min on 4 vCPUs (AMD EPYC)."]}}